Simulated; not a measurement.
{"formula": "RbLaSeS", "space_group": "R3m", "property": "spin–orbit splittings at the band edges", "method": {"name": "r²SCAN with spin–orbit coupling", "program": "dft", "known_error": "In our tests on 11 semiconductors with no atom heavier than tellurium, r²SCAN's split-off energies were typically 5% under the measured ones (in Carrier and Wei, arXiv:cond-mat/0403409), while its gaps are usually too narrow, and its spin splittings have had only one test against measurement (Sakano et al., arXiv:1205.3005)."}, "notes": ["The bands, and so the gap, were made self-consistent with spin–orbit coupling, with no atom moved.", "Coordinates of k are in the reciprocal axes of the conventional cell.", "The remaining notes are on the crystal's structure and ground state.", "The gap in r²SCAN+rVV10 is typically 20 to 30% too narrow, by our tests."], "values": {"r²SCAN_gap_without_the_coupling_eV": 2.73, "r²SCAN_gap_with_the_coupling_eV": 2.63, "valence_top_at": "Γ", "conduction_bottom_at": "zone-boundary point k = (0, 0.5, 1)", "valence_split_off_energy_eV": 0.27, "valence_spin_splitting_meV": 0, "valence_spin_splitting_coefficient_α_eV_Å": "under 0.05", "conduction_spin_splitting_meV": 0, "conduction_spin_splitting_coefficient_α_eV_Å": "under 0.05"}, "structure": {"cell": {"a": 4.366, "c": 23.225}, "sites": [["Rb", "3a", 0, 0, 0], ["La", "3a", 0, 0, 0.495], ["Se", "3a", 0, 0, 0.2333], ["S", "3a", 0, 0, 0.7647]], "relaxed_in": "r²SCAN+rVV10", "starting_structure": "a calculated one from the Open Quantum Materials Database"}, "ground_state": {"method": "r²SCAN+rVV10", "program": "dft", "energy_above_hull_meV_per_atom": 4, "magnetic_order": "none"}, "notes_on_the_results": {"notes": ["Without the coupling, the valence edge at Γ has three levels within 257 meV. With it, the second pair of levels there lies 138 meV lower than the first, and the third 426 meV lower. That fits one threefold level which the crystal field has split, with a split-off energy of 273 meV, though the levels' orbitals weren't examined.", "Without the coupling, the conduction edge isn't a threefold level that lies clear of the other bands, so it gets no split-off energy.", "Spins at the valence edge: the band's two branches lie within 1 meV of each other. Near Γ they have no splitting that is linear in k, or one with a coefficient under 0.05 eV Å.", "Spins at the conduction edge: the band's two branches lie within 1 meV of each other. Near the zone-boundary point k = (0, 0.5, 1) they have no splitting that is linear in k, or one with a coefficient under 0.05 eV Å. The fit gives about 0.028, which is too small to be resolved here."]}, "run_times": {"this_property": ["r²SCAN single point, 2 runs (4 atoms): 4 s (81 k-points) and 8 s (338 k-points) on 4 vCPUs (Intel Xeon).", "r²SCAN single point with band energies, 2 runs (4 atoms, 81 k-points): 7 s (bands at 8 k-points) and 11 s (bands at 69 k-points) on 4 vCPUs (Intel Xeon).", "r²SCAN+SOC single point with band energies (4 atoms, 81 k-points, with a search for the band edges over many further k-points): 5 s on 16 vCPUs (AMD EPYC).", "Together these used 3.3 vCPU-minutes."]}}